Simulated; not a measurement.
{"formula": "Y3Fe5O12", "space_group": "Ia-3d", "property": "the elastic constants, and the bulk, shear and Young's moduli", "method": {"name": "small strains, starting from the crystal as relaxed in RPBE", "program": "our DFT code", "run_in": "RPBE", "as_run": ["Our DFT code strained the relaxed crystal, in RPBE."], "in_general": "The cell is strained slightly along each independent direction, its atoms are relaxed, and the elastic constants are read from the stresses, in the ground state's own method and magnetic order. The moduli are Hill's means for a dense polycrystal at 0 K. They say how a perfect crystal gives at first, and nothing of when it yields or breaks. Our DFT code, VASP or ABINIT gives the forces and stresses, and our own scripts fit the constants to them. Outside our DFT code they also relax the atoms, and they correct VASP's stress for its cutoff."}, "notes": ["Our DFT code strained the relaxed crystal, in RPBE."], "values": {"bulk_modulus_in_GPa": 133, "shear_modulus_in_GPa": 62, "Young's_modulus_in_GPa": 162}, "structure": {"cell": {"a": 12.547}, "sites": [["Y", "24c", 0.125, 0, 0.25], ["Fe", "16a", 0, 0, 0], ["Fe", "24d", 0.375, 0, 0.25], ["O", "96h", 0.0268, 0.0558, 0.651]], "relaxed_in": "RPBE", "starting_structure": "a measured one from the Crystallography Open Database"}, "notes_on_the_results": {"notes": ["Elastic constants in GPa (atoms relaxed under strains of about 1%): C₁₁ = 213, C₁₂ = 93.2, C₄₄ = 64.0.", "A polycrystal, by Hill's mean: bulk modulus 133 GPa, shear modulus 62.2 GPa, Young's modulus 162 GPa, Poisson's ratio 0.30."]}, "run_times": {"this_calculation": ["Our DFT code, RPBE relaxation in a fixed cell for the elastic constants, 3 runs (80 atoms, 4×4×4 k-mesh, spin-polarised): from 70 s (1 step) to 24 min (6 steps) on 16 vCPUs, summing to 37 min."]}}